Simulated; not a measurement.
{"formula": "YCl3·6H2O", "space_group": "P2/c", "property": "effective masses", "method": {"name": "r²SCAN+rVV10 without spin–orbit coupling or phonons, as the bare bands' conductivity masses, averaged over each edge's carriers at 300 K", "program": "The DFT code and BoltzTraP2 26.3.1"}, "notes": ["A carrier's mass is the harmonic mean over directions.", "The distance to the next band is the least at one k-point, among the states within 0.1 eV of the edge.", "Coordinates of k are in the reciprocal axes of the conventional cell.", "The remaining notes are on the crystal's structure and ground state.", "In a crystal of molecules, the gap in r²SCAN+rVV10 was typically 35 to 45% narrower than by G₀W₀ in our tests."], "caution": "Some of these results are doubtful; see the notes after them.", "structure": {"cell": {"a": 7.776, "b": 6.395, "c": 11.876, "beta": 127.18}, "sites": [["Y", "2e", 0, 0.1573, 0.25], ["O", "4g", 0.0531, 0.4222, 0.1398], ["O", "4g", 0.2654, 0.0517, 0.2227], ["O", "4g", 0.3315, 0.308, 0.4359], ["H", "4g", 0.0329, 0.4492, 0.8903], ["H", "4g", 0.1992, 0.4683, 0.1786], ["H", "4g", 0.2474, 0.0911, 0.1363], ["H", "4g", 0.3267, 0.0885, 0.7449], ["H", "4g", 0.37, 0.3437, 0.5285], ["H", "4g", 0.4647, 0.2537, 0.4557], ["Cl", "2f", 0.5, 0.621, 0.25], ["Cl", "4g", 0.2029, 0.163, 0.9441]], "relaxed_in": "r²SCAN+rVV10", "starting_structure": "a calculated one from the Materials Project"}, "values": {"electron_mass_mₑ": 0.5, "electron_masses_by_direction_mₑ": {"at 14° from a": 0.47, "along b": 0.48, "at 14° from the normal to the ab plane": 0.58}, "electron_density_of_states_mass_mₑ": 0.49, "effective_density_of_conduction_states_at_300_K_per_cm3": 8.7e+18, "conduction_bottom_at": "Γ", "distance_to_the_next_conduction_band_eV": 0.43, "hole_mass_mₑ": 13, "hole_masses_by_direction_mₑ": {"at 22° from [101]": 8.4, "along b": 14, "at 7° from [10−1]": 22}, "hole_density_of_states_mass_mₑ": 16, "effective_density_of_valence_states_at_300_K_per_cm3": 1.5e+21, "valence_top_at": "near k = (0.35, 0, −0.27)", "distance_to_the_next_valence_band_eV": 0.0}, "ground_state": {"method": "r²SCAN+rVV10", "program": "dft", "energy_above_hull_meV_per_atom": 0, "magnetic_order": "none"}, "notes_on_the_results": {"notes": ["The valence band comes within 0.02 eV of its top at Γ too."], "on_the_method": {"known_error": "We have no test on crystals of molecules or on bands as narrow as its holes', whose masses depend strongly on the functional, and whose real carriers often hop as small polarons."}}, "run_times": {"this_property": ["r²SCAN+rVV10 single point with band energies, 6 runs (44 atoms, 24 k-points): from 7 s (bands at 1 k-point) to 29 s (bands at 320 k-points) on 16 vCPUs (AMD EPYC), summing to 1.9 min.", "BoltzTraP2, band interpolation and Boltzmann transport (44 atoms, 14 bands, 464 irreducible k-points): 6 s on 4 vCPUs (AMD EPYC).", "Together these used 30 vCPU-minutes."]}}